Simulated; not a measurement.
{"formula": "NpHfS4", "space_group": "C2/m", "property": "relaxed structure and formation energy", "method": {"name": "r²SCAN+rVV10", "program": "dft", "known_error": "On compounds of Pa to Cm in our tests, with or without rVV10, it missed over 50 measured formation enthalpies by 0.07 to 0.08 eV per atom and 147 volumes by 2.2% on average."}, "notes": ["A learned potential took the relaxation's first steps, and DFT finished it. No distortion of lower symmetry was looked for, except any that an order of spins or orbitals brings, so the crystal may be unstable against one.", "The values with spin–orbit coupling rest on a further run, with no atom moved and the spins started along c. All the others leave it out. With Pa to Cm we haven't tested the coupling's effect on the formation energy against measurement, and it can differ much between functionals and between programs.", "The hull is built from a list of measured and predicted phases of these elements, in the same method. Most of those were relaxed by a learned potential and then loosely by DFT, which in a few left the potential's cell as it was.", "In our tests the cohesive energies of 22 transition metals missed by 0.4 eV per atom on average, and a compound carries its elements' errors in proportion.", "In our tests the cohesive energies of Th to Cm missed by up to 1 eV per atom.", "A label such as S1 counts that element's sites, in the structure's order.", "Our list of phases has no other structure of this formula, so none was compared.", "A partly filled 5f shell has several states in r²SCAN, and a calculation can end in one that is up to 0.1 eV per atom above the lowest, with another gap and another ranking of the magnetic orders.", "The moments on neptunium are the spins alone, without the orbital moment, which opposes the spin and is usually as large or larger. The real moments on neptunium, and their order, may be quite different, or they may vanish.", "Neptunium has no stable isotope, so this crystal is radioactive.", "r²SCAN+rVV10 can choose the wrong magnetic order, or give one to a crystal that really has none."], "caution": "Some of these results are doubtful; see the notes after them.", "structure": {"cell": {"a": 11.92, "b": 3.827, "c": 6.67, "beta": 101.36}, "sites": [["Np", "2a", 0, 0, 0], ["Hf", "2d", 0, 0.5, 0.5], ["S", "4i", 0.1183, 0, 0.3873], ["S", "4i", 0.3785, 0, 0.1435]], "relaxed_in": "r²SCAN+rVV10", "before_relaxation": {"source": "a calculated one from the Alexandria database", "space_group": "C2/m", "cell": {"a": 13.315, "b": 3.813, "c": 6.614, "beta": 99.06}, "sites": [["Np", "2a", 0, 0, 0], ["Hf", "2d", 0, 0.5, 0.5], ["S", "4i", 0.1066, 0, 0.3785], ["S", "4i", 0.392, 0, 0.1476]]}}, "values": {"formation_energy_eV_per_atom": -1.746, "energy_above_hull_meV_per_atom": 86, "cohesive_energy_eV_per_atom": 5.73, "band_gap_eV": 1.23, "gap_is_direct": false, "least_direct_gap_eV": 1.26, "density_g_per_cm3": 6.05, "volume_Å3_per_atom": 24.86, "magnetic_order": "antiferromagnetic", "kind_of_order_is_decided_in_this_method": false, "net_moment_μB_per_formula_unit": 0.0, "formation_energy_with_spin_orbit_eV_per_atom": -1.742, "band_gap_with_spin_orbit_eV": 1.14, "dimensions_of_bonding": 2, "is_polar": false, "nearest_neighbours_Å": {"Hf–S": 2.53, "Np–S": 2.69}, "neighbours": {"Np": "6 S at 2.69 Å [NpS₆ octahedron, angles 83 to 97°]", "Hf": "6 S (2 at 2.53 and 4 at 2.58 Å) [HfS₆ octahedron, angles 84 to 96°]", "S1": "2 Hf at 2.58 Å and 1 Np at 2.69 Å", "S2": "1 Hf at 2.53 Å and 2 Np at 2.69 Å"}, "shortest_distances_of_other_pairs_Å": {"Np–Np": 3.83, "Hf–Hf": 3.83, "Np–Hf": 3.85}, "lowest_mixture_of_other_formulas": [{"formula": "Np3S5", "space_group": "Pnma", "share_of_atoms": 0.444, "formation_energy_eV_per_atom": -2.07, "structure_is_from": "the Materials Project"}, {"formula": "HfS2", "space_group": "P-3m1", "share_of_atoms": 0.333, "formation_energy_eV_per_atom": -1.806, "structure_is_from": "the Materials Project"}, {"formula": "HfS3", "space_group": "P2_1/m", "share_of_atoms": 0.222, "formation_energy_eV_per_atom": -1.393, "structure_is_from": "the Materials Project"}], "energy_above_that_mixture_meV_per_atom": 86}, "notes_on_the_results": {"notes": ["Through its 6 S, Np shares edges with 2 Np and 4 Hf. Through its 6 S, Hf shares edges with 4 Np and 2 Hf.", "The strongest bonds, judged by their lengths, form layers, and the shortest contact between those is S–S at 3.73 Å.", "The formation energy is relative to α-Np, hcp Hf and orthorhombic S₈.", "The magnetic order is undecided, since the states that were compared may fill their orbitals differently.", "An earlier run with moments ended about 19 meV per atom below the ground state that is given, in a state of the electrons that the final runs didn't find again. So the crystal's energy is probably too high by about that, and the differences between its magnetic orders are in doubt.", "Its gap is called direct or indirect in the zone of the magnetic cell, which is twice as large as the crystal's primitive cell and folds its bands. r²SCAN puts the filled 5f levels of neptunium too high and the empty ones too low, so the real gap may be much wider than r²SCAN's."]}, "run_times": {"relaxation_and_ground_state": ["The learned potential PET-OMat, first guess at the structure, which DFT may not use (6 atoms): 11 s on 4 vCPUs (AMD EPYC).", "r²SCAN+rVV10 single point, 10 runs: from 17 s (6 atoms, 80 k-points, spin-polarised, light settings) to 4.6 min (12 atoms, 49 k-points, spin-polarised, light settings) on 4 vCPUs (Intel Xeon), summing to 16 min.", "r²SCAN+rVV10 single point, 7 runs (spin-polarised): from 44 s (12 atoms, 96 k-points, light settings) to 5.9 min (12 atoms, 144 k-points) on 16 vCPUs (Intel Xeon), summing to 14 min.", "r²SCAN+rVV10 relaxation, 6 runs (spin-polarised): from 99 s (6 atoms, 288 k-points, 8 steps) to 14 min (12 atoms, 36 k-points, 8 steps) on 16 vCPUs, summing to 29 min.", "r²SCAN+rVV10 relaxation (12 atoms, 144 k-points, spin-polarised, 2 steps): 3.2 min on 32 vCPUs (Intel Xeon).", "r²SCAN+rVV10 single point with band energies, 4 runs (12 atoms, spin-polarised): from 2.0 min (24 k-points, bands at 11 k-points) to 4.3 min (144 k-points, bands at 44 k-points) on 16 vCPUs (Intel Xeon), summing to 14 min.", "r²SCAN+rVV10+SOC single point with band energies (12 atoms, 24 k-points, bands at 11 k-points): 2.3 min on 16 vCPUs (AMD EPYC).", "Together these used 19 vCPU-hours."]}}